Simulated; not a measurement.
{"film": "MoSi2", "face": "tetragonal MoSi₂(112)", "precursor": "MoI4", "co_reactants": ["Si2Cl6", "H2"], "about": "A calculated cycle of thermal atomic layer deposition (ALD), in growth on one face of the film itself, so it says nothing of nucleation on another material. Its values are calculated, and use a measurement only where they say so. The precursor and the process may never have been tried, and volatility wasn't calculated. * marks an adsorbed species, (g) a gas and (s) a solid. Formulas show which atoms are joined, and no multiple bonds.", "caveat": "In rev-vdW-DF2's tests of this slab with Cl, CO and an adatom, a finer k-mesh than the energies' moved an energy of adsorption by up to 0.02 eV (1.8%), a wider cell (where the site was the same) by 0.03 eV (2.3%), and more held layers by 0.09 eV (7.4%), where the percentages are of those energies' mean size. Its outer atoms shift off their symmetric places, in patterns that lie within 0.02 eV a cell of one another. The film is taken to be this form of the crystal, though it may grow in another, or be amorphous.", "series": ["Thermal ALD on tetragonal MoSi₂(112) with Si2Cl6 and then H2, in which the metal's precursor changes", "Thermal ALD on tetragonal MoSi₂(112) from MoI4, in which the co-reactant changes", "Thermal ALD from MoI4 and Si2Cl6 and then H2, in which the film or its face changes"], "conditions": "MoI4 at 10 Pa for 2 s, then Si2Cl6 at 100 Pa for 10 s, then H2 at 100 Pa for 10 s, each followed by 5 s in vacuum.", "method": {"slab": "The slab was cut from the crystal at rev-vdW-DF2's lattice (a = 3.215, c = 7.867 Å), and is 8.3 Å thick, with its lowest 57% of atoms held and Si outermost. In rev-vdW-DF2 it had the lowest surface energy of 19 endings of 9 low-index faces that aren't polar, each in its smallest cell, at chemical potentials midway between those of the film's equilibria with its two neighbouring solids.", "dft": "Plane-wave PAW DFT in our DFT code. Each adsorbed fragment and each step was calculated alone on a slab about 11 to 14 Å wide. Learned potentials proposed poses and paths, and rev-vdW-DF2 gave the structures and the adsorbates' harmonic vibrations. r²SCAN+rVV10, optB88-vdW and RPBE are single points on those. optB88-vdW is close kin to rev-vdW-DF2, so their agreement shows little. RPBE has no dispersion, and can leave a molecule unbound on those structures, which acts as a false barrier to its landing, so its kinetics means little for bulky precursors.", "network": "The steps were listed by rule: the loss of each ligand, the scissions of small fragments, chosen transfers of H and of ligands, and the ways to volatile products. A step outside that list may be faster. A metal complex or silane that any of our cycles doses is taken only in the pose in which it lands, even where a step makes it on the face. Some have a form that is lower by 0.2 to about 2 eV, so such a step can be far too slow.", "rates": "Harmonic transition-state theory, on the adsorbates' own modes less a saddle's lowest, with those under 50 cm⁻¹ raised to that, and ideal gases with their full entropy. There's no tunnelling, and equivalent paths count once. Diffusion and a molecule's landing in its adsorbed state are assumed to have no barrier. An atom joins or leaves a solid, with no barrier, as a bare adatom. On a flat face a lone one usually lies well above the solid, so the last ligand may leave more easily at a real step or island. A metal atom can also do so with one of the face's O, as at a kink, and in a further run with one halogen. Either can give etching, which may or may not be real. Where DFT's layers of a compound film's own elements, or of Al or Zn, gather into islands, atoms also pass straight between those and the solids, which can speed etching as well as growth, though a step's values are a lone adatom's. Other atoms first have to leave theirs.", "simulation": "Our own mean-field rate equations, with 15 sites a nm² and nothing fitted to measurements, ran from the clean face for up to 100 cycles. Residues can go on building up for thousands, so even a growth that isn't marked as still changing may later fall, or stop. By-products never return, one with a metal, Si or B but no C or H leaves no faster than its vapour pressure in that functional allows (where it isn't also a reactant, and the calculated solids and 100 Pa of O2 can make it up; RPBE's is often many powers of ten above the others', and can give false etching), and the face keeps its structure. In a cycle, residues stay on top and block the face, and a solid that their chemical potentials favour is only noted. The precursor was also run by itself, on the steps that all its cycles on this face share, and once more with its metal's carbides, nitrides, oxides and phosphides free to grow and one atomic layer of the film within reach. Any carbon of its own can also become graphite, with no barrier, in a third such run, and in no other. In those three its own O, and its N except on a nitride, are crowded as its other fragments are. No other solid has a surface of its own, so the model can miss the growth of an oxide that ends a real window. The cycles ended sooner only where they repeated exactly, or were very slow to integrate. Any others are marked as still changing if their deposit varied by over 5% plus 0.005 atoms a nm² in the last 30, unless they swing. A swing's mean can depend on the time steps. The metal and each calculated compound of the film's two elements can grow, with no barrier to nucleation or to mixing, though a bare metal atom reaches a compound only through its pure solid, and one atomic layer of the earlier film can react in each cycle, or in the whole of a reactant's run by itself. Many windows rest on that depth. Si or B that nothing takes up stays adsorbed, so its dose limits itself by assumption. Bare foreign adatoms that are under 1e-20 a site name no solid, unless the face also holds islands of them, or bare carbon chains.", "crowding": "A fragment's binding weakens as in DFT's layers of it, or of one with the same two or more atoms other than H, and steeply beyond the densest, which a small cell can make too sharp for a large ligand. Any other, and NH3, is raised by the layer's spreading pressure times its van der Waals footprint, and if it's volatile by at most its binding. Any attraction in DFT's layers is left out, unless single atoms gather into islands. A gas with a calculated vapour pressure counts as volatile above 1e-4 Pa, a sharp switch that can itself start or stop the growth. Only this cycle's own layers lend their curves, so another cycle on this face may crowd the same fragment differently. A molecule that may lie on top of the layer takes almost no room, so one that evaporates slowly can pile up past a layer. A metal complex's saddle is raised as its reactants are, and any other by the mean of its two sides. There are no hydrogen bonds between unlike species, so NH3 and H2O are hindered too much. In 5678 of our rev-vdW-DF2 calculations of a fragment or a saddle in a layer of another, made after this rule was chosen, the mean rise was 0.52 eV, and 0.80 eV by this rule, whose mean error was 0.50 eV (77% of the rises' mean size). 40% of those layers were of O, CO, Cl or F, and 75% on pure metals. A full layer can jam, since a step's products need their whole size in it, which can give a false lack of growth. Growth can be very sensitive to those sizes: making one residue 7% smaller cut one cycle's a hundredfold, and giving fragments that differ only in H their own sizes, in place of one, moved some onsets by over 200 K, in several functionals alike. The model also assumes that H crowds only H, that bare metal atoms crowd only each other, that a co-reactant's own O, N, halogen, Si, B, Al or Zn species crowd only each other (but for O beside a halide or oxide precursor), and that all the rest crowd each other. In DFT's layers those groups do crowd each other. The assumption stands in for a real layer's defects and for reactions on top of it, so the groups' amounts can add up to more than a real face holds. One further run has a single group."}, "checks_against_measurements": ["This model missed our pass mark against published processes (70% of each outcome right, and temperatures within 50 K, better than guessing their median and 75% in order). So did an earlier version, whose cases guided its changes. It ran at its own doses, on flat faces, and is fitted to no case, but wasn't built blind to any. Growth counted, self-limited or not, at any temperature that the paper tried, unless one foreign solid stayed favoured. The figures are rev-vdW-DF2's. Its new cases are too few for a pass. Of 6 processes that grew the metal, it grew it in 3, but all of those are just old cases with one more dose. In 6 that grew an oxide or a nitride, it grew no metal, but nothing else either. For 7 precursors, its temperatures of decomposition were a mean 219 K from the published ones (42% of the absolute temperature; +162 K with its sign), or 120 K (23%; +40 K) if their carbon can become graphite, against 85 K for guessing their median. Many of the published ones are only upper bounds, and one is disputed. On the old cases, which are no test of the changes, it grew the metal in 19 of the 24 that did (RPBE in 4, and rev-vdW-DF2 in 2 if every adsorbate crowds every other), and wrongly in 3 of the 11 that didn't. It was off by 78 K (16%; +58 K) in 18 lowest reported temperatures of growth, against 47 K for guessing, and by 267 K (50%; +255 K) in 8 of decomposition, or 126 K (24%; +37 K) with graphite, against 86 K. Temperatures outside 50 to 650 °C count as those ends, and without graphite 9 of the 15 precursors didn't decompose below 650 °C. Most of the processes that grew the metal burn the ligands of Ru, Rh or Ir, and none confirms the model's growth from a chloride, or of a silicide or an aluminide.", "Against the tabulated enthalpies of 26 whole reactions of 12 precursors (halides, carbonyls and RuO₄), for each molecule of precursor, the mean absolute error was 1.57 eV (47% of the mean size) in rev-vdW-DF2, 1.59 (47%) in r²SCAN+rVV10, 1.94 (57%) in optB88-vdW and 1.76 (52%) in RPBE. Every one was too far uphill in every method, so the methods' spread doesn't show this error. VASP repeated three of them in all but RPBE, and was a further 0.05 to 0.36 eV uphill (2% to 13% of the error). In rev-vdW-DF2, 93 differences between them of over 0.3 eV (5.1 on average) were 15% off, and 95% had the right sign. So rev-vdW-DF2 missed our pass mark (0.5 eV and 15%). For 3 that burn two precursors' ligands, the mean absolute error was 5.53 eV (8.9% of the mean size) in rev-vdW-DF2, 4.46 (7.1%) in r²SCAN+rVV10, 5.67 (9.1%) in optB88-vdW and 4.88 (7.8%) in RPBE. So rev-vdW-DF2 missed our pass mark (the same).", "Against 15 barriers of small molecules on Ru, Rh, Ir and NiAl, derived from measurements (three are those of functionals that match molecular beams, one of them RPBE), the mean absolute error was 0.41 eV (46% of the mean size) in rev-vdW-DF2, 0.50 (55%) in r²SCAN+rVV10, 0.35 (39%) in optB88-vdW and 0.16 (18%) in RPBE. On average rev-vdW-DF2 put the 7 from the gas 0.56 eV (77%) too low, the 5 splittings on the surface 0.29 eV (31%) too low and the 3 recombinations 0.28 eV (22%) too high. In rev-vdW-DF2, 29 differences between them of over 0.2 eV (0.87 on average) were 58% off, and 86% had the right sign. So rev-vdW-DF2 missed our pass mark (0.2 eV and 25%, with differences under 50% off and 85% right in sign). RPBE met it. Trends between faces are barely tested. No measured case had a halogen, a precursor or a large ligand, or was on Mo or a silicide.", "Against 9 binding energies of H, O and small molecules on Ru, Rh and Ir, derived from measurements, the mean absolute error was 0.33 eV (29% of the mean size) in rev-vdW-DF2, 0.49 (43%) in r²SCAN+rVV10, 0.33 (29%) in optB88-vdW and 0.29 (25%) in RPBE. In rev-vdW-DF2, all of them were too strong. RPBE's error is mostly that of NH₃ and two alkanes, which it binds too weakly or not at all. In rev-vdW-DF2, 7 differences between them of over 0.2 eV (0.61 on average) were 25% off, and 100% had the right sign. So rev-vdW-DF2 missed our pass mark (0.2 eV and 25%, with differences under 50% off and 85% right in sign). Trends between faces are barely tested. No measured case had a halogen, a precursor or a large ligand, or was on Mo or a compound."], "this_network": {"fragments": 50, "steps": {"with a saddle": 63, "with no saddle on their lowest proposed path": 3, "with an estimated top": 5, "dropped, since a fragment of theirs falls apart by itself": 1}, "layers": 8}, "how_steps_are_given": "Each functional's list is the reaction energy and the barrier (electronic, in eV), and log10 of the rate constant per second at 200, 300 and 400 °C. All are for the bare face, and count from reactants that lie apart, so crowding changes them. A rate is the constant times each reactant's coverage, and a landing's is for one site at its dose's pressure. The bonds and the prefactor are rev-vdW-DF2's, and the prefactor goes with the electronic barrier at 300 °C. The lists of fastest steps rank only scissions, chosen transfers and desorption, and not additions or most other reverse steps, which may be faster.", "cycle": {"simulation": "rev-vdW-DF2's at 300 °C", "outcome": "unlimited growth, off the film's composition, with solid MoI2 favoured", "its last cycle's balance for each Mo atom, to two figures, without traces but with side reactions, which an endless supply of gas can make huge": "0.019 Mo3Si(s) + MoI4(g) + 0.36 H2(g) → 1.1 Mo(s) + 0.68 HI(g) + 3.2 I(g)", "route": "One closed route along that cycle's net flows, for one unit of Mo. Others run beside it, so its net reaction needn't be the balance. By rev-vdW-DF2's free energies, about 1e-4 Pa of each by-product would stop it, and the model lets none build up. On balance this route takes up no Si2Cl6 and H2.", "net": {"reaction": "MoI4(g) → Mo(s) + 4 I(g)", "electronic energy, and free energy at 200, 300 and 400 °C with each gas at 1 bar, in eV": {"rev-vdW-DF2": [5.45, 4.1, 3.81, 3.53], "r²SCAN+rVV10": [5.72, 4.37, 4.09, 3.8], "optB88-vdW": [5.58, 4.23, 3.94, 3.66], "RPBE": [5.27, 3.92, 3.63, 3.35]}, "agreement": "The functionals agree on the sign at 300 °C, where they differ by up to 0.46 eV, or 12% of its mean size.", "by_other_methods": {"about": "Enthalpy at 298 K, partly from measurement. The gases and the solid's free atoms are in each method, in Gaussians, with rev-vdW-DF2's vibrations. The atoms condense by their elements' measured enthalpies of sublimation (CRC Handbook, 2000), and a compound forms from its elements in rev-vdW-DF2. It has no spin–orbit coupling, whose lowering of a heavy atom would put deposition further downhill. No rate or simulation uses it. Against the tabulated enthalpies of 12 reductions of gaseous halides and oxides by H₂, the mean absolute error was 0.46 eV (20% of the mean size) in ωB97M-V, 0.55 (23%) in ωB97M(2) and 0.35 (15%) in CCSD(T). So ωB97M-V missed our pass mark (0.5 eV and 15%). On the 26 reactions by which the slabs' methods were checked, the mean absolute error was 0.72 eV (21% of the mean size) in ωB97M-V, 0.85 (25%) in ωB97M(2) and 0.32 (9.4%) in CCSD(T). On the 3 that burn ligands, the mean absolute error was 1.68 eV (2.7% of the mean size) in ωB97M-V, 1.68 (2.7%) in ωB97M(2) and 0.32 (2.1%) in CCSD(T) (on the 1 that gave a value). No scored case had Rh or Ir.", "enthalpy_at_25_°C_eV": {"CCSD(T)": 4.51, "ωB97M-V": 3.81, "ωB97M(2)": 4.85}}}, "doses": [{"dose": "MoI4", "sum": "MoI4(g) → Mo(s) + 4 I(g)", "steps": [{"step": "MoI4(g) → MoI4*", "rev-vdW-DF2": [-3.43, 0.0, 3.5, 3.5, 3.4], "r²SCAN+rVV10": [-3.49, 0.0, 3.5, 3.5, 3.4], "optB88-vdW": [-3.39, 0.0, 3.5, 3.5, 3.4], "RPBE": [-1.66, 0.0, 3.5, 3.5, 3.4]}, {"step": "MoI4* → MoI3* + I*, with no saddle by assumption", "note": "Many starts of MoI4* fell apart as they relaxed on the learned potential PET-MAD, so the simulation lets it split and rejoin with no saddle, beside any path that has one. DFT didn't test that.", "reaction_energy_eV": {"rev-vdW-DF2": -1.92, "r²SCAN+rVV10": -1.95, "optB88-vdW": -1.79, "RPBE": -2.13}}, {"step": "MoI3* → MoI2* + I*", "rev-vdW-DF2": [-0.24, 0.01, 12.0, 12.1, 12.1], "r²SCAN+rVV10": [-0.33, 0.0, 12.1, 12.1, 12.2], "optB88-vdW": [-0.26, 0.0, 12.1, 12.1, 12.1], "RPBE": [-0.44, 0.0, 12.5, 12.4, 12.4], "bonds_at_the_saddle": "Mo–I 3.39 Å", "log10_prefactor": 12.2}, {"step": "MoI2* → MoI* + I*", "rev-vdW-DF2": [0.14, 0.37, 8.5, 9.1, 9.6], "r²SCAN+rVV10": [0.21, 0.45, 7.6, 8.4, 9.0], "optB88-vdW": [0.09, 0.35, 8.7, 9.3, 9.8], "RPBE": [-0.04, 0.32, 9.0, 9.6, 10.0], "bonds_at_the_saddle": "Mo–I 3.79 Å", "log10_prefactor": 12.4}, {"step": "MoI* → Mo* + I*", "rev-vdW-DF2": [0.73, 0.79, 4.0, 5.4, 6.5], "r²SCAN+rVV10": [0.76, 0.85, 3.3, 4.9, 6.0], "optB88-vdW": [0.73, 0.79, 3.9, 5.4, 6.4], "RPBE": [0.73, 0.82, 3.7, 5.2, 6.2], "bonds_at_the_saddle": "Mo–I 3.88 Å", "log10_prefactor": 12.4}, {"step": "I* → I(g)", "times": "4", "rev-vdW-DF2": [2.72, 2.72, -14.5, -9.6, -6.1], "r²SCAN+rVV10": [2.79, 2.79, -15.4, -10.2, -6.7], "optB88-vdW": [2.73, 2.73, -14.7, -9.7, -6.2], "RPBE": [2.32, 2.32, -10.3, -6.1, -3.2], "log10_prefactor": 14.3}, {"step": "Mo* → Mo(s)", "reaction_energy_eV": {"rev-vdW-DF2": -0.7, "r²SCAN+rVV10": -0.64, "optB88-vdW": -0.71, "RPBE": -0.48}}]}]}, "competing_reactions": {"fastest_steps_of_each_reactant_and_ligand": {"MoI4*": [{"step": "MoI4* → MoI3* + I*", "note": "Its lowest proposed path had no saddle. Any further barrier is the height of a pose on that path over the lowest one. In DFT further bonds parted beyond its top.", "rev-vdW-DF2": [-1.92, 0.0, 12.3, 12.3, 12.3], "r²SCAN+rVV10": [-1.95, 0.17, 10.4, 10.7, 10.9], "optB88-vdW": [-1.79, 0.0, 12.1, 12.1, 12.1], "RPBE": [-2.13, 0.06, 11.5, 11.6, 11.7], "log10_prefactor": 12.3}, {"step": "MoI4* + Si* → MoI3* + SiI*", "rev-vdW-DF2": [-1.37, 0.9, 2.7, 4.4, 5.6], "r²SCAN+rVV10": [-1.42, 1.22, -0.7, 1.6, 3.2], "optB88-vdW": [-1.22, 0.9, 2.7, 4.4, 5.6], "RPBE": [-1.55, 0.94, 2.3, 4.1, 5.3], "bonds_at_the_saddle": "Mo–I 5.22 Å, I–Si 2.71 Å", "log10_prefactor": 12.3}, {"step": "MoI4* + SiCl3* → MoI3* + SiCl3I*", "note": "Its top isn't a converged saddle, but is held where a learned potential's was.", "rev-vdW-DF2": [-0.33, 0.3, 2.4, 3.9], "r²SCAN+rVV10": [-0.25, 1.19, -0.3, 2.0, 3.5], "optB88-vdW": [-0.2, 1.09, 0.8, 2.9, 4.3], "RPBE": [-0.59, 1.55, -4.0, -1.1, 0.9], "log10_prefactor": 12.5}, {"step": "MoI4* → MoI4(g)", "rev-vdW-DF2": [3.43, 3.43, -17.4, -11.3, -6.9], "r²SCAN+rVV10": [3.49, 3.49, -18.0, -11.7, -7.3], "optB88-vdW": [3.39, 3.39, -17.0, -10.9, -6.6], "RPBE": [1.66, 1.66, 1.4, 4.3, 6.3], "log10_prefactor": 18.9}], "Si2Cl6*": [{"step": "Si2Cl6* → Si2Cl6(g)", "rev-vdW-DF2": [0.58, 0.58, 11.4, 12.3, 12.9], "r²SCAN+rVV10": [0.6, 0.6, 11.3, 12.2, 12.8], "optB88-vdW": [0.73, 0.73, 9.8, 11.0, 11.8], "RPBE": [-0.38, 0.0, 13.0, 13.1, 13.1], "log10_prefactor": 17.4}, {"step": "Si2Cl6* → SiCl2SiCl3* + Cl*", "rev-vdW-DF2": [-1.52, 0.31, 8.9, 9.5, 9.9], "r²SCAN+rVV10": [-1.62, 0.45, 7.4, 8.2, 8.8], "optB88-vdW": [-1.53, 0.3, 8.9, 9.5, 9.9], "RPBE": [-1.38, 0.79, 3.8, 5.2, 6.3], "bonds_at_the_saddle": "Cl–Si 2.18 Å", "log10_prefactor": 12.2}, {"step": "Si2Cl6* → 2 SiCl3*", "note": "Its top isn't a converged saddle, but is held where a learned potential's was.", "rev-vdW-DF2": [-1.7, 0.51, 6.9, 7.8, 8.5], "r²SCAN+rVV10": [-1.85, 0.69, 5.0, 6.3, 7.2], "optB88-vdW": [-1.69, 0.52, 6.9, 7.8, 8.5], "RPBE": [-1.63, 0.99, 1.8, 3.6, 4.9], "log10_prefactor": 12.3}], "H2*": [{"step": "H2* → H2(g)", "rev-vdW-DF2": [0.06, 0.06, 11.5, 11.4, 11.4], "r²SCAN+rVV10": [0.06, 0.06, 11.5, 11.5, 11.4], "optB88-vdW": [0.08, 0.08, 11.3, 11.3, 11.2], "RPBE": [-0.02, 0.0, 12.3, 12.1, 12.0], "log10_prefactor": 12.0}, {"step": "H2* → 2 H*", "rev-vdW-DF2": [-0.98, 0.7, 3.0, 4.2, 4.9], "r²SCAN+rVV10": [-1.19, 0.66, 3.4, 4.5, 5.2], "optB88-vdW": [-1.0, 0.76, 2.4, 3.6, 4.5], "RPBE": [-0.97, 0.78, 2.2, 3.4, 4.3], "bonds_at_the_saddle": "H–H 0.95 Å", "log10_prefactor": 10.3}, {"step": "H2* + I* → HI* + H*", "rev-vdW-DF2": [0.8, 0.88, 1.0, 2.4, 3.4], "r²SCAN+rVV10": [0.79, 0.85, 1.3, 2.7, 3.6], "optB88-vdW": [0.82, 0.94, 0.4, 1.9, 3.0], "RPBE": [0.86, 0.98, 0.0, 1.6, 2.7], "bonds_at_the_saddle": "H–H 1.10 Å, H–I 1.83 Å", "log10_prefactor": 10.2}]}, "the_precursor_alone": {"about": "One dose and purge of the precursor on the clean face at 400 °C, in rev-vdW-DF2's simulation.", "gases_given_off_less_taken_up_per_nm2": {"I(g)": 46, "MoI4(g)": -23, "SiI4(g)": 10, "I2(g)": 0.096}, "left_on_each_nm2": {"MoI2*": 2.5, "MoI*": 0.46, "MoI3*": 0.23}, "one_of_its_routes": "MoI4(g) → Mo(s) + 4 I(g)", "steps": [{"step": "MoI4(g) → MoI4*", "values": "as above"}, {"step": "MoI4* → MoI3* + I*, with no saddle by assumption", "values": "as above"}, {"step": "MoI3* → MoI2* + I*", "values": "as above"}, {"step": "MoI2* → MoI* + I*", "values": "as above"}, {"step": "MoI* → Mo* + I*", "values": "as above"}, {"step": "I* → I(g)", "times": "4", "values": "as above"}, {"step": "Mo* → Mo(s)", "values": "as above"}]}, "by_thermodynamics": {"about": "Each reactant's most favourable overall reaction by itself or with the film, whatever its rate, among the calculated solids and this network's gases, by rev-vdW-DF2's free energy at 300 °C.", "MoI4": {"reaction": "8/7 MoSi2(s) + MoI4(g) → 3/7 Mo5Si3(s) + SiI4(g)", "electronic energy, and free energy at 200, 300 and 400 °C with each gas at 1 bar, in eV": {"rev-vdW-DF2": [-1.22, -1.12, -1.11, -1.08], "r²SCAN+rVV10": [-0.94, -0.85, -0.83, -0.81], "optB88-vdW": [-1.18, -1.09, -1.07, -1.05], "RPBE": [-0.91, -0.82, -0.8, -0.78]}, "agreement": "The functionals agree on the sign at 300 °C, where they differ by up to 0.31 eV, or 33% of its mean size."}, "Si2Cl6": {"reaction": "Si2Cl6(g) → 1/2 Si(s) + 3/2 SiCl4(g)", "electronic energy, and free energy at 200, 300 and 400 °C with each gas at 1 bar, in eV": {"rev-vdW-DF2": [-0.11, -0.37, -0.41, -0.46], "r²SCAN+rVV10": [-0.16, -0.42, -0.46, -0.51], "optB88-vdW": [-0.07, -0.33, -0.38, -0.42], "RPBE": [-0.11, -0.38, -0.42, -0.47]}, "agreement": "The functionals agree on the sign at 300 °C, where they differ by up to 0.08 eV, or 19% of its mean size."}, "H2": "none"}, "decomposition_in_the_gas": {"method": "Single points in Gaussian bases in our DFT code, on PBE0-D3(BJ) structures, for the single steps that a search with the learned potential OrbMol-v2 found likeliest. Saddles have transition-state theory's rates, and bonds that break without one a ceiling, from rejoining at every collision. The rates are for 10 Pa of the vapour in 100 Pa of N2, and are forward ones alone, so less is lost where the products rejoin. Surfaces, chains and routes of several steps aren't counted, and can be far faster. Against 5 measured rates of silanes' and aluminium alkyls' eliminations at high pressure, the rates were off by a mean factor of 18.1 in ωB97M-V, 19.8 in PBE0-D3(BJ) and 86.0 in r²SCAN-D4. As free-energy barriers, in ωB97M-V, 8 differences between them of over 0.2 eV (0.68 on average) were 29% off, and 100% had the right sign. So ωB97M-V missed our pass mark (tenfold, with differences under 50% off and 85% right in sign). No transition metal's rate was checked, nor the slowing at low pressure. These rates aren't in the simulation.", "MoI4": {"fastest_at_400_°C": "MoI4 → MoI3 + I", "doubts": ["Some of these results are doubtful; see the notes after them."], "log10 of a ceiling on the calculated channels' forward rate per second at 200, 300 and 400 °C": {"ωB97M-V": [-5.8, -2.7, -0.6], "PBE0-D3(BJ)": [-8.7, -5.0, -2.5], "r²SCAN-D4": [-10.2, -6.2, -3.5], "ωB97M(2)": [-9.8, -5.8, -3.2], "CCSD(T)": [-8.4, -4.8, -2.3]}, "notes_on_the_results": {"doubts": ["ωB97M-V's energy of MoI4 → MoI3 + I is 27 kJ/mol below CCSD(T)'s 251 (both electronic), so the main value is unsure."]}}, "Si2Cl6": {"fastest_at_400_°C": "Si2Cl6 → SiCl4 + SiCl2", "log10 of the calculated channels' forward rate per second at 200, 300 and 400 °C": {"ωB97M-V": [-7.2, -3.5, -1.0], "PBE0-D3(BJ)": [-7.7, -3.9, -1.3], "r²SCAN-D4": [-7.7, -4.0, -1.3], "ωB97M(2)": [-8.3, -4.4, -1.7], "CCSD(T)": [-8.8, -4.8, -2.1]}}, "H2": {"fastest_at_400_°C": "H2 → 2 H", "log10 of a ceiling on the calculated channels' forward rate per second at 200, 300 and 400 °C": {"ωB97M-V": [-39.8, -31.6, -25.8], "PBE0-D3(BJ)": [-38.0, -30.1, -24.5], "r²SCAN-D4": [-39.4, -31.3, -25.6], "ωB97M(2)": [-39.8, -31.6, -25.8], "CCSD(T)": [-40.2, -31.9, -26.1]}}}}, "simulated_growth": {"about": "Simulated every 25 °C. Growth is the metal's atoms a nm² in the last cycle, and counts from 0.15. It's unlimited, as in chemical vapour deposition, if it's over 30 or if a dose of the precursor by itself still deposits over a quarter as much after 200 to 1,900 s of it, on the shared steps, which lack any traps or routes that this cycle's add. That deposit may then still be changing, by tenfold or more. What one reactant deposits otherwise is named at about that share, and etching is a net loss of the metal. Such rates assume an endless supply of gas. Self-limited growth needn't be saturated, since the cycle may clear the residues that stop a reactant by itself. A window is where growth is self-limited, the metal's share of the deposit is within 9 at.% of the film's, the precursor doesn't go on depositing with its residues, and no foreign solid is named. One is named only if it's favoured at the end of every dose (in unlimited growth, of the precursor's), among the elements and the incomplete set of compounds, nearly all binary, that were calculated. The face also has to hold over one atom a nm² of each of its foreign elements, even if only in whole ligands, so a solid may be favoured within a window too. Of several, the one that gains most for each of its atoms is named, though another may be more stable. All four functionals put every checked deposition from a halide, a carbonyl or RuO4 too far uphill, by about half of its enthalpy's mean size, so a lack of growth, or etching, may be false even where they agree.", "doubt": "Any metal from the precursor by itself grows at this compound face's rates, though it would soon cover the face, so such growth may be false. MoI3 leaves as fast as its vapour pressure in the model allows at 425 °C in r²SCAN+rVV10. That rate is an upper bound, and the pressure can be several powers of ten off, so any etching, onset or end of growth there is unsure. In rev-vdW-DF2 MoI4's dose is over 10,000 times its vapour pressure at 50 to 75 °C, so it would probably just condense there. The model doesn't let it, so any growth there may be false.", "rev-vdW-DF2": {"outcomes": {"50 °C": "no growth of MoSi2, with solid MoI2 favoured", "75 °C": "no growth of MoSi2", "100 to 225 °C": "no growth of MoSi2, with solid MoI2 favoured", "250 to 275 °C": "no growth of MoSi2", "300 to 525 °C": "unlimited growth, off the film's composition, with solid MoI2 favoured", "550 to 650 °C": "unlimited growth, off the film's composition"}, "°C": [100, 150, 200, 250, 300, 350, 400], "Mo in a cycle": [0.011, -0.0072, -0.0058, 0.029, 0.29, 2.0, 12], "Si in a cycle": [-0.011, 0, 0, 0, -0.0054, 0, 0.075], "Mo from the precursor alone": [0.0055, 0, 0, 0.016, 0.22, 1.9, 12], "still_changing_in_the_last_cycle": "150 to 200 °C", "at_275_°C_where_the_cycles_give_no_growth": {"left_on_each_nm2": {"MoCl*": 4.0, "MoI2*": 1.8, "H*": 1.4, "MoI3*": 1.0}, "most_limiting_step": "I* → I(g), in the dose and purge of MoI4. Its barrier on the bare face is 2.72 eV. Made ten times faster both ways, it raises the growth a few cycles later from 0.099 to 0.68, the most of 6 tried that pile up no residue. Over the last 20 of 200 more cycles the mean growth is 0.67 with that haste, and 0.098 without."}}, "r²SCAN+rVV10": {"outcomes": {"50 °C": "no growth of MoSi2, with solid MoI2 favoured", "75 to 100 °C": "no growth of MoSi2", "125 to 200 °C": "no growth of MoSi2, with solid MoI2 favoured", "225 to 300 °C": "no growth of MoSi2", "325 to 500 °C": "unlimited growth, off the film's composition, with solid MoI2 favoured", "525 to 650 °C": "unlimited growth, off the film's composition"}, "°C": [100, 150, 200, 250, 300, 350, 400], "Mo in a cycle": [0.014, 0, 0.0085, 0, 0.059, 0.52, 3.5], "Si in a cycle": [-0.014, 0, 0, 0, 0, 0, 0], "Mo from the precursor alone": [0.0076, 0, 0, 0, 0.053, 0.51, 3.5], "still_changing_in_the_last_cycle": "200 to 275 °C", "at_300_°C_where_the_cycles_give_no_growth": {"left_on_each_nm2": {"MoCl*": 4.8, "MoI2*": 3.0, "H*": 1.9, "MoCl2*": 0.23}, "most_limiting_step": "I* → I(g), in the dose and purge of MoI4. Its barrier on the bare face is 2.79 eV. Made ten times faster both ways, it raises the growth a few cycles later from 0.059 to 0.54, the most of 4 tried that pile up no residue. Over the last 20 of 200 more cycles the mean growth is 0.53 with that haste, and 0.059 without."}}, "optB88-vdW": {"outcomes": {"50 °C": "no growth of MoSi2", "75 to 250 °C": "no growth of MoSi2, with solid MoI2 favoured", "275 to 300 °C": "no growth of MoSi2", "325 to 550 °C": "unlimited growth, off the film's composition, with solid MoI2 favoured", "575 to 650 °C": "unlimited growth, off the film's composition"}, "°C": [100, 150, 200, 250, 300, 350, 400], "Mo in a cycle": [0.0056, -0.007, -0.0062, 0.018, 0.14, 1.1, 6.8], "Si in a cycle": [-0.0054, 0, 0, -0.0064, 0, 0, 0.023], "Mo from the precursor alone": [0.0094, 0, 0.0091, 0.0077, 0.11, 1.0, 6.5], "still_changing_in_the_last_cycle": "100 to 200 °C", "earlier_cycles_that_did_grow_where_the_last_doesn't,_if_ten_or_more": {"300 °C": 49}, "at_300_°C_where_the_cycles_give_no_growth": {"left_on_each_nm2": {"MoCl*": 3.9, "MoI2*": 2.1, "H*": 1.4, "Cl*": 1.1}, "most_limiting_step": "I* → I(g), in the dose and purge of MoI4. Its barrier on the bare face is 2.73 eV. Made ten times faster both ways, it raises the growth a few cycles later from 0.14 to 1.1, the most of 5 tried that pile up no residue. Over the last 20 of 200 more cycles the mean growth is 1.1 with that haste, and 0.14 without."}}, "RPBE": {"outcomes": {"50 to 250 °C": "no growth of MoSi2", "275 to 650 °C": "unlimited growth, off the film's composition"}, "°C": [100, 150, 200, 250, 300, 350, 400], "Mo in a cycle": [0, 0.0074, 0, 0.068, 0.33, 0.9, 2.5], "Si in a cycle": [0, -0.009, 0, 0, 0, 0, 0], "Mo from the precursor alone": [0, 0.013, 0, 0.055, 0.33, 0.9, 2.5], "still_changing_in_the_last_cycle": "150 °C", "earlier_cycles_that_did_grow_where_the_last_doesn't,_if_ten_or_more": {"100 °C": 21}, "at_250_°C_where_the_cycles_give_no_growth": {"left_on_each_nm2": {"MoI*": 4.9, "H*": 1.2, "MoI2*": 0.24}, "most_limiting_step": "I* → I(g), in the dose and purge of MoI4. Its barrier on the bare face is 2.32 eV. Made ten times faster both ways, it raises the growth a few cycles later from 0.068 to 0.26, the most of 4 tried that pile up no residue. Over the last 20 of 200 more cycles the mean growth is 0.26 with that haste, and 0.068 without."}}, "rev-vdW-DF2, if every adsorbate crowds every other": {"50 to 125 °C": "no growth of MoSi2, with solid MoI2 favoured", "150 to 275 °C": "no growth of MoSi2", "300 to 525 °C": "unlimited growth, off the film's composition, with solid MoI2 favoured", "550 to 650 °C": "unlimited growth, off the film's composition"}, "rev-vdW-DF2, if a metal atom can join or leave the film with one halogen, as at a kink": {"50 to 225 °C": "no growth of MoSi2, with solid MoI2 favoured", "250 to 275 °C": "no growth of MoSi2", "300 to 525 °C": "unlimited growth, off the film's composition, with solid MoI2 favoured", "550 to 650 °C": "unlimited growth, off the film's composition"}}, "one_simulated_cycle": {"about": "Cycle 100 of rev-vdW-DF2's simulation at 300 °C, on each nm². Only the largest amounts are given.", "doses": [{"dose": "MoI4", "gases_given_off_less_taken_up": {"I(g)": 0.86, "MoI4(g)": -0.29, "HI(g)": 0.1, "H2(g)": 0.085, "SiI4(g)": 0.0081}, "left_after_its_purge": {"MoCl*": 4.0, "MoI2*": 1.7, "MoI3*": 1.1, "Cl*": 0.97, "H*": 0.84, "MoCl2*": 0.17}, "change_in_solids": {"Mo(s)": 0.44}}, {"dose": "Si2Cl6", "gases_given_off_less_taken_up": {"H2(g)": 0.067, "I(g)": 0.042, "HI(g)": 0.024}, "left_after_its_purge": {"MoCl*": 4.0, "MoI2*": 1.9, "Cl*": 0.96, "MoI3*": 0.89, "H*": 0.68, "MoCl2*": 0.19}, "change_in_solids": {"Mo(s)": -0.079}}, {"dose": "H2", "gases_given_off_less_taken_up": {"H2(g)": -0.26, "HI(g)": 0.069, "I(g)": 0.018, "HCl(g)": 0.0077}, "left_after_its_purge": {"MoCl*": 4.0, "MoI2*": 2.2, "H*": 1.1, "Cl*": 0.97, "MoI3*": 0.7, "MoCl2*": 0.18}, "change_in_solids": {"Mo(s)": -0.059}}]}, "simulated_window_up_to_400_°C": {"rev-vdW-DF2": "none", "r²SCAN+rVV10": "none", "optB88-vdW": "none", "RPBE": "none", "agreement": "No functional has one.", "rev-vdW-DF2, if every adsorbate crowds every other": "none", "rev-vdW-DF2, if a metal atom can join or leave the film with one halogen, as at a kink": "none"}}